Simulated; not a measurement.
{"material": "BaTl4", "space_group": "C2/m (12)", "method": "Plane-wave PAW DFT in our DFT code, on a perfect, fully ordered crystal, which may really be disordered, or stable only at another pressure or temperature. The main method, r²SCAN, relaxed it at 0 K within its space group, and searched its primitive cell for a lower electronic or magnetic state. Its Fermi surface is in r²SCAN, PBEsol, LAK (the meta-GGA of Lebeda, Aschebrock and Kümmel), HSE06 and r²SCAN with spin–orbit coupling, all from that structure and any moments, with no further search. Spin–orbit coupling is left out unless it's named. The interpolated bands were cut into sheets at a row of energies, for a thermal mean at 295 K, and Chambers's formula was summed over the electrons' semiclassical orbits on them, without magnetic breakdown. Except in any section on phonons, the scattering isn't calculated. Every state is assumed to have either the same mean free path λ or the same relaxation time, whose size then cancels from the weak-field Hall coefficient. In r²SCAN, PBEsol, LAK, HSE06 and r²SCAN with spin–orbit coupling the sheets are the program's coarser ones, since the run with the usual ones failed. The Hall tensors for assumed scattering in r²SCAN, PBEsol, LAK, HSE06 and r²SCAN with spin–orbit coupling, at 295 K, and any bands' parts of them, come instead from further runs, in which our own code summed the weak-field limit of Chambers's formula over the sheets' triangles, with no orbits. Those sheets were cut at the usual accuracy.", "definitions": "The Hall tensor R is that of E = (R B) × J, and is negative for electrons. Its mean is a third of its trace. The Hall density is 1/|eR|, from that mean, and counts the carriers only for a single round pocket. ρλ is the resistivity times an equal path, and its mean is that of the mean conductivity. The Hall mobility is the size of the mean R over the mean resistivity, so in an anisotropic metal it mixes directions. It's left out where the anisotropy is extreme, or puts it above the mobility for every choice of axes. The ballistic conductance is per area of the named plane. x lies along a, y in the plane of a and b, and z at right angles to both.", "tests": "Our tests, as shares of a Hall tensor's largest component (or of 0.5e-10 m³/C, if that is more), for assumed scattering: in the main method, finer meshes and sheets moved about 4,000 metals' tensors at 0 K by a median 0.3%, about one in 100 by over 10%, and the worst by 56%. Our own sum over the triangles stands in for the orbits where the usual sheets failed, where ρλ differs over tenfold between directions, or where the tensors at 0 and 295 K lie very far apart. In PBEsol, VASP with BoltzTraP2 repeated 131 cells of up to 8 atoms within a median 2.5% for equal paths and 5% for equal times, though a tenth were over about 20% off, and the worst 73%. The finer settings moved the mean transverse magnetoresistance at 100 T nm by a median 0.3% of itself and up to 20%, where it's over 0.001%. HSE06's k-mesh is twice as coarse as the others', and neither it nor the phonons' meshes were tested.", "lab_check": "Our Hall coefficients missed their lab check, which was fixed beforehand for equal paths. In 15 nonmagnetic compounds at room temperature, two of them silicides and none an aluminide, the main method's differed from the measured ones by a median 59%, with one sign wrong, and 5 of 14 elements' signs were wrong too. For equal times the compounds' differed by 57%, with no sign wrong. With the phonons' own scattering they differed by 39%, with no sign wrong, in the 14 that gave a value. Most of the measurements are of films or were read off figures, and three doubtful ones were left out. Other studies of three of our worst misses, which we looked for only afterwards, differ from those used by up to tenfold and lie nearer to ours, so these figures may overstate our errors up to twofold.", "doubts": ["Some of these results are doubtful; see the notes after them."], "with_the_phonons'_scattering": "Its phonons weren't calculated, so its stability is unchecked too.", "Hall_coefficient_at_295_K_for_assumed_scattering_1e-10_m3_C": {"r²SCAN": {"equal_mean_free_paths": {"xx": 3.69, "xz": 2.99, "yy": 6.4, "zx": 2.26, "zz": 5.33, "mean": 5.14}, "equal_relaxation_times": {"xx": 2.03, "xz": 4.71, "yy": 3.46, "zx": 3.33, "zz": 2.24, "mean": 2.58}}, "PBEsol": {"equal_mean_free_paths": {"xx": 2.92, "xz": 1.88, "yy": 2.15, "zx": 1.38, "zz": 4.73, "mean": 3.26}, "equal_relaxation_times": {"xx": 1.62, "xz": 3.19, "yy": -1.98, "zx": 2.23, "zz": 2.25, "mean": 0.628}}, "LAK": {"equal_mean_free_paths": {"xx": 2.49, "xz": 4.35, "yy": 6.11, "zx": 3.13, "zz": 4.76, "mean": 4.45}, "equal_relaxation_times": {"xx": -0.022, "xz": 6.2, "yy": 3.12, "zx": 4.14, "zz": 1.57, "mean": 1.55}}, "HSE06": {"equal_mean_free_paths": {"xx": 4.43, "xz": 2.03, "yy": 6.53, "zx": 1.56, "zz": 5.54, "mean": 5.5}, "equal_relaxation_times": {"xx": 3.37, "xz": 3.52, "yy": 4.14, "zx": 2.57, "zz": 2.65, "mean": 3.39}}, "r²SCAN with spin–orbit coupling": {"equal_mean_free_paths": {"xx": -3.73, "xz": 2.45, "yy": 2.12, "zx": 1.74, "zz": -1.68, "mean": -1.1}, "equal_relaxation_times": {"xx": -5.77, "xz": 5.94, "yy": -0.383, "zx": 3.62, "zz": -4.42, "mean": -3.52}}}, "its_mean_for_equal_paths": {"sign": "The methods disagree on its sign.", "range_across_methods_1e-10_m3_C": 6.6, "as_percent_of_their_mean_size": 170.0}, "from_that_mean": {"r²SCAN": {"sign": "as of holes", "Hall_density_1e22_per_cm3": 1.21, "Hall_density_per_atom": 0.393, "Hall_mobility_for_each_nm_of_path_cm2_V_s": 1.88}, "PBEsol": {"sign": "as of holes", "Hall_density_1e22_per_cm3": 1.91, "Hall_density_per_atom": 0.619, "Hall_mobility_for_each_nm_of_path_cm2_V_s": 1.24}, "LAK": {"sign": "as of holes", "Hall_density_1e22_per_cm3": 1.4, "Hall_density_per_atom": 0.454, "Hall_mobility_for_each_nm_of_path_cm2_V_s": 1.61}, "HSE06": {"sign": "as of holes", "Hall_density_1e22_per_cm3": 1.13, "Hall_density_per_atom": 0.367, "Hall_mobility_for_each_nm_of_path_cm2_V_s": 2.04}, "r²SCAN with spin–orbit coupling": {"sign": "as of electrons", "Hall_density_1e22_per_cm3": 5.69, "Hall_density_per_atom": 1.84, "Hall_mobility_for_each_nm_of_path_cm2_V_s": 0.26}}, "by_band_in_r²SCAN_for_equal_paths": {"about": "The bands near the Fermi level, upwards in energy, but for those with next to no part. Two that a screw axis sticks together on a face of the zone count as one.", "bands": [{"percent_of_the_conductivity": 0.3, "part_of_the_mean_Hall_coefficient_1e-10_m3_C": 0.244}, {"percent_of_the_conductivity": 13.6, "part_of_the_mean_Hall_coefficient_1e-10_m3_C": 5.29}, {"percent_of_the_conductivity": 41.6, "part_of_the_mean_Hall_coefficient_1e-10_m3_C": 8.5}, {"percent_of_the_conductivity": 41.8, "part_of_the_mean_Hall_coefficient_1e-10_m3_C": -6.67}, {"percent_of_the_conductivity": 2.6, "part_of_the_mean_Hall_coefficient_1e-10_m3_C": -2.23}]}, "magnetoresistance": {"about": "The rise of the resistivity in a field, in % and to no finer than 0.001, for equal paths. It depends only on the field times the path. A mean is over fields and currents along x, y and z. These values have no lab check.", "transverse_mean": {"r²SCAN": {"100 T nm": 5.5, "1000 T nm": 120.0}, "PBEsol": {"100 T nm": 5.4, "1000 T nm": 120.0}, "LAK": {"100 T nm": 5.4, "1000 T nm": 120.0}, "HSE06": {"100 T nm": 5.5, "1000 T nm": 120.0}, "r²SCAN with spin–orbit coupling": {"100 T nm": 3.3, "1000 T nm": 83.0}}, "longitudinal_mean": {"r²SCAN": {"100 T nm": 2.8, "1000 T nm": 42.0}, "PBEsol": {"100 T nm": 2.9, "1000 T nm": 43.0}, "LAK": {"100 T nm": 2.7, "1000 T nm": 41.0}, "HSE06": {"100 T nm": 2.9, "1000 T nm": 42.0}, "r²SCAN with spin–orbit coupling": {"100 T nm": 1.8, "1000 T nm": 33.0}}, "in_r²SCAN_at_100_T_nm": {"field along x": {"current along x": 2.8, "current along y": 5.3, "current along z": 6.8}, "field along y": {"current along x": 4.3, "current along y": 2.2, "current along z": 5.8}, "field along z": {"current along x": 5.0, "current along y": 5.6, "current along z": 3.5}}}, "Fermi_surface": {"r²SCAN": {"rho_lambda_1e-16_ohm_m2": {"xx": 29.3, "xz": -2.46, "yy": 20.7, "zx": -2.46, "zz": 37.1, "mean": 27.4}, "mean_speed_1e5_m_s": 5.96, "ballistic_conductance_1e15_S_m2": {"(001)": 0.226, "(100)": 0.265, "(010)": 0.322, "(110)": 0.315, "(101)": 0.243, "(011)": 0.303, "(111)": 0.292}}, "PBEsol": {"rho_lambda_1e-16_ohm_m2": {"xx": 26.8, "xz": -1.47, "yy": 21.1, "zx": -1.47, "zz": 34.6, "mean": 26.4}, "mean_speed_1e5_m_s": 5.87, "ballistic_conductance_1e15_S_m2": {"(001)": 0.239, "(100)": 0.279, "(010)": 0.323, "(110)": 0.319, "(101)": 0.254, "(011)": 0.307, "(111)": 0.297}}, "LAK": {"rho_lambda_1e-16_ohm_m2": {"xx": 29.1, "xz": -2.12, "yy": 20.7, "zx": -2.12, "zz": 38.9, "mean": 27.6}, "mean_speed_1e5_m_s": 5.87, "ballistic_conductance_1e15_S_m2": {"(001)": 0.219, "(100)": 0.262, "(010)": 0.32, "(110)": 0.314, "(101)": 0.236, "(011)": 0.301, "(111)": 0.288}}, "HSE06": {"rho_lambda_1e-16_ohm_m2": {"xx": 28.7, "xz": -2.22, "yy": 20.8, "zx": -2.22, "zz": 35.8, "mean": 27.0}, "mean_speed_1e5_m_s": 6.66, "ballistic_conductance_1e15_S_m2": {"(001)": 0.232, "(100)": 0.27, "(010)": 0.322, "(110)": 0.316, "(101)": 0.249, "(011)": 0.305, "(111)": 0.294}}, "r²SCAN with spin–orbit coupling": {"rho_lambda_1e-16_ohm_m2": {"xx": 37.2, "xz": 3.31, "yy": 38.1, "zx": 3.31, "zz": 56.5, "mean": 42.2}, "mean_speed_1e5_m_s": 4.97, "ballistic_conductance_1e15_S_m2": {"(001)": 0.149, "(100)": 0.178, "(010)": 0.188, "(110)": 0.188, "(101)": 0.156, "(011)": 0.178, "(111)": 0.173}}}, "at_0_K": {"Hall_coefficient_1e-10_m3_C": {"r²SCAN": {"equal_mean_free_paths": {"xx": 4.71, "xz": 3.41, "yy": 8.94, "zx": 2.77, "zz": 4.48, "mean": 6.04}, "equal_relaxation_times": {"xx": 2.47, "xz": 5.34, "yy": 5.72, "zx": 3.85, "zz": 2.51, "mean": 3.57}}, "r²SCAN with spin–orbit coupling": {"equal_mean_free_paths": {"xx": -10.3, "xz": 2.7, "yy": 3.52, "zx": 2.21, "zz": -3.82, "mean": -3.53}, "equal_relaxation_times": {"xx": -9.94, "xz": 6.12, "yy": -2.78, "zx": 3.82, "zz": -5.18, "mean": -5.97}}}, "largest_change_of_a_component_with_finer_meshes_and_sheets_in_r²SCAN": {"equal_mean_free_paths": {"1e-10_m3_C": 0.013, "percent_of_the_largest_component": 0.1}, "equal_relaxation_times": {"1e-10_m3_C": 0.012, "percent_of_the_largest_component": 0.2}}}, "copper_calculated_likewise": {"Hall_coefficient_at_295_K_1e-10_m3_C": {"with_the_phonons'_scattering": {"r²SCAN": -0.399, "PBEsol": -0.389, "RPBE": -0.477}, "equal_mean_free_paths": {"r²SCAN": -0.357, "PBEsol": -0.358, "LAK": -0.35, "HSE06": -0.375}, "equal_relaxation_times": {"r²SCAN": -0.452, "PBEsol": -0.453, "LAK": -0.444, "HSE06": -0.472}}, "transverse_magnetoresistance_at_100_T_nm_percent": {"r²SCAN": 0.027, "PBEsol": 0.027, "LAK": 0.027, "HSE06": 0.028}}, "structure_in_r²SCAN": {"conventional_cell": {"lengths_A": [12.6208, 5.4101, 10.5478], "angles_deg": [90.0, 116.02, 90.0]}, "primitive_vectors_A": [[6.3104, -2.7051, 0.0], [6.3104, 2.7051, 0.0], [-4.6265, 0.0, 9.479]], "fractional_sites": [["Ba", 0.1812, 0.1812, 0.2109], ["Ba", 0.8188, 0.8188, 0.7891], ["Tl", 0.1251, 0.1251, 0.8188], ["Tl", 0.8749, 0.8749, 0.1812], ["Tl", 0.1538, 0.1538, 0.5398], ["Tl", 0.8462, 0.8462, 0.4602], ["Tl", 0.4035, 0.4035, 0.0503], ["Tl", 0.5965, 0.5965, 0.9497], ["Tl", 0.4496, 0.4496, 0.6156], ["Tl", 0.5504, 0.5504, 0.3844]]}, "notes_on_the_results": {"doubts": ["In r²SCAN its bands' parts of the mean Hall coefficient for equal paths nearly cancel, so unequal scattering could change even its sign."]}, "run_times": ["r²SCAN relaxation of the crystal, with a search for lower electronic states, in our DFT code (10 atoms): 577 s on 32 vCPUs (AMD EPYC 9755).", "r²SCAN Fermi sheets at 295 K, with their orbits in a magnetic field, in our DFT code, in which at least one calculation stopped for want of memory: 872 s on 16 vCPUs (Intel Xeon).", "r²SCAN Fermi sheets at 295 K, with their orbits in a magnetic field, in our DFT code (10 atoms): 73 s on 16 vCPUs (AMD EPYC).", "r²SCAN Fermi sheets at 0 K, with their orbits in a magnetic field, in our DFT code, 2 runs (10 atoms): 105 to 495 s each on 16 vCPUs (Intel Xeon).", "PBEsol Fermi sheets at 295 K, with their orbits in a magnetic field, in our DFT code, in which at least one calculation stopped for want of memory: 405 s on 16 vCPUs (AMD EPYC).", "PBEsol Fermi sheets at 295 K, with their orbits in a magnetic field, in our DFT code (10 atoms): 88 s on 16 vCPUs (AMD EPYC).", "LAK Fermi sheets at 295 K, with their orbits in a magnetic field, in our DFT code, in which at least one calculation stopped for want of memory: 449 s on 16 vCPUs (AMD EPYC).", "LAK Fermi sheets at 295 K, with their orbits in a magnetic field, in our DFT code (10 atoms): 89 s on 16 vCPUs (AMD EPYC).", "HSE06 Fermi sheets at 295 K, with their orbits in a magnetic field, in our DFT code, in which at least one calculation stopped for want of memory: 218 s on 16 vCPUs (Intel Xeon).", "HSE06 Fermi sheets at 295 K, with their orbits in a magnetic field, in our DFT code (10 atoms): 98 s on 16 vCPUs (AMD EPYC).", "r²SCAN with spin–orbit coupling Fermi sheets at 295 K, with their orbits in a magnetic field, in our DFT code, in which at least one calculation stopped for want of memory: 1,874 s on 16 vCPUs (Intel Xeon).", "r²SCAN with spin–orbit coupling Fermi sheets at 295 K, with their orbits in a magnetic field, in our DFT code (10 atoms): 349 s on 16 vCPUs (Intel Xeon).", "r²SCAN with spin–orbit coupling Fermi sheets at 0 K, with their orbits in a magnetic field, in our DFT code (10 atoms): 366 s on 16 vCPUs (AMD EPYC 9755).", "r²SCAN Fermi sheets at 295 K, for the sum over their triangles, in our DFT code (10 atoms): 1,425 s on 16 vCPUs (Intel Xeon).", "PBEsol Fermi sheets at 295 K, for the sum over their triangles, in our DFT code (10 atoms): 773 s on 16 vCPUs (AMD EPYC).", "LAK Fermi sheets at 295 K, for the sum over their triangles, in our DFT code (10 atoms): 860 s on 16 vCPUs (AMD EPYC).", "HSE06 Fermi sheets at 295 K, for the sum over their triangles, in our DFT code (10 atoms): 2,744 s on 16 vCPUs (Intel Xeon).", "r²SCAN with spin–orbit coupling Fermi sheets at 295 K, for the sum over their triangles, in our DFT code (10 atoms): 6,017 s on 16 vCPUs (Intel Xeon)."]}